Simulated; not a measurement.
{"title": "Inhibitor's displacement, on α-cristobalite SiO₂(101) with 4.9 single silanols per nm²: first SiMe₃(NMe₂) binds at O–H and loses NMe₂ as HNMe₂; and in this step MgCp₂ displaces the grafted silyl group, which leaves with Cp", "sort": "inhibitor's displacement", "process": "Steps of this sort occur in area-selective deposition. These molecules and this surface are one of many combinations that were calculated for comparison, and need not be a working process.", "equation": "O–SiMe₃* + MgCp₂ → O–Mg(C₅H₅)* + Si(C₅H₅)Me₃", "notation": "A star marks what is bound to the surface. The atoms before a grafted atom count the surface's hydrogens that its ligands have taken, and it may be bonded to more. Me is methyl, NMe₂ is dimethylamido and Cp is cyclopentadienyl.", "surface": "α-cristobalite SiO₂(101) with 4.9 single silanols per nm², carrying the product of O–H* + SiMe₃(NMe₂) → O–SiMe₃* + HNMe₂. Its Si atom is bonded to one O of the face's own", "molecules": ["SiMe₃(NMe₂), (dimethylamino)trimethylsilane (DMATMS)", "MgCp₂, bis(cyclopentadienyl)magnesium"], "method": {"slab": "The slab was cut from the bulk crystal, with two sheets of tetrahedra. Its lowest layers are held at the bulk's places, and their cut bonds are capped with H. Its top was annealed with the learned potential PET-MAD-S 1.6, and r²SCAN+rVV10 then chose among several forms. The cell has r²SCAN+rVV10's own lattice constants. For this record DFT relaxed all but the 40 held atoms of the slab's 124 (Si₃₃C₃H₂₄O₆₄), in a periodic cell of 12.86 by 12.86 Å at 99° (1.63 nm²) that is 27.5 Å high.", "dft": "Plane-wave PAW DFT in our DFT code, with a cutoff of 540 eV (around which the plane waves fade out), the Γ point alone, Gaussian smearing of 0.01 eV and a dipole correction. Each gas is one molecule in a box, at the same cutoff. Structures were converged on r²SCAN+rVV10's own forces, to 0.03 eV/Å unless a doubt says otherwise, by our optimiser, in which a learned potential only chooses the next point. Each energy is then a single point with a search for lower electronic states, magnetic ones included. The values in HSE06-D3(BJ), rev-vdW-DF2, RPBE and ωB97M-V are such single points on r²SCAN+rVV10's structures, and not those methods' own minima or saddles. RPBE has no dispersion term, so can put a state that dispersion binds, as it does a large adsorbed molecule, far too high.", "search": "Paths were searched with the potential PET-MAD (PET-MAD-S 1.6, learned from r²SCAN without spin), with D3(BJ) added. From 2 choices of reacting atoms it relaxed 224 poses with the bonds half made, tried to climb from 33 of them to saddles, and drove the bonds from 20 other starts, and found 8 paths, repeats included. A second learned potential made 175 further searches for saddles and relaxed 200 poses of the adsorbed gas. The path that is given began as the second potential's proposal. 6 of the lowest paths were then tried in DFT. The record gives one that runs downhill from the gas if there is one, and otherwise the lowest, preferring those without side reactions. Each saddle has a negative curvature in DFT, and was followed down on both sides. A lower path, or another reaction altogether, may exist. Any barrier between the gas and the path's start wasn't searched for in DFT.", "zero_point_terms": "They are harmonic, from the vibrations of 11 atoms at and around the reacting bonds, with all the others held. Each is for r²SCAN+rVV10's own states, and needn't suit a method whose value is between others. None is given for a value whose free molecule isn't wholly among those atoms.", "warnings": "The optimiser's points go through the program's interface for dynamics, which can warn of a trajectory's energy whenever the search jumps to an unrelated structure. A real change of electronic state at a given structure shows against its single point, and is then listed as a doubt."}, "known_errors": ["This sort of step hasn't been checked against measurements. Where 17 of our saddles' energies from the gas were set against experiments, mostly for small molecules on silicon and metals, r²SCAN+rVV10 was off by 0.38 eV on average (70% of their mean size), and too low in 16. On the same structures the error was 0.30 eV (55%) in rev-vdW-DF2, 0.28 eV (51%) in RPBE.", "In 97 random steps of this kind, searched with one potential, a second search with twice the tries found a path more than 0.1 eV lower, or one with no barrier, in 16, where barriers averaged 0.9 eV. Three slower ones hadn't ended, and neither search can find a mechanism that wasn't among its routes.", "On our structures, mostly of non-metals, VASP's single points repeated 133 of r²SCAN+rVV10's barriers to 0.008 eV on average (1% of their mean size), and 159 reaction energies to 0.012 eV (1%). A finer k-mesh moved such values by under 0.01 eV on average (under 1%), and by 0.17 eV at most.", "Energies are electronic ones, extrapolated to no smearing, with no zero-point, thermal or entropy terms and no spin–orbit coupling. They hold for this slab and coverage, and the slab's size wasn't varied for this case."], "reacting_bonds": {"site_and_mechanism": "across the silyl group's Si–O bond", "bonds_to_form": ["Mg125–O98", "Si112–C136"], "bonds_to_break": ["Si112–O98"], "bonds_free_to_break_or_stay": ["Mg125–C136"]}, "outcome": "One saddle was found on the path.", "values": [{"quantity": "barrier", "definition": "The energy of the saddle less that of the path's start.", "eV": {"r²SCAN+rVV10": 2.37, "HSE06-D3(BJ)": 2.46, "rev-vdW-DF2": 2.28, "RPBE": 2.75, "ωB97M-V": 2.47}, "agreement": "The slab's 4 methods with dispersion span 0.19 eV, or 8% of r²SCAN+rVV10's value.", "zero_point_term_to_add_eV": {"r²SCAN+rVV10": -0.05}}, {"quantity": "saddle's energy from the gas", "definition": "The energy of the saddle less that of the reactants apart. It's negative where the saddle lies below the gas's level.", "eV": {"r²SCAN+rVV10": 1.5, "HSE06-D3(BJ)": 1.55, "rev-vdW-DF2": 1.54, "RPBE": 3.33, "ωB97M-V": 1.52}, "agreement": "The slab's 4 methods with dispersion agree on the sign, and span 0.05 eV, or 3% of r²SCAN+rVV10's value. RPBE, without dispersion, has the same sign as r²SCAN+rVV10."}, {"quantity": "reverse barrier", "definition": "The energy of the saddle less that of the path's end.", "eV": {"r²SCAN+rVV10": 1.73, "HSE06-D3(BJ)": 1.88, "rev-vdW-DF2": 1.82, "RPBE": 2.59, "ωB97M-V": 1.79}, "agreement": "The slab's 4 methods with dispersion span 0.15 eV, or 9% of r²SCAN+rVV10's value.", "zero_point_term_to_add_eV": {"r²SCAN+rVV10": -0.04}}, {"quantity": "largest rise", "definition": "Each method's own largest rise from one state to a later one, between the reactants and the products, among the states that it calculated. In r²SCAN+rVV10 it's from the path's start to the saddle.", "eV": {"r²SCAN+rVV10": 2.37, "HSE06-D3(BJ)": 2.46, "rev-vdW-DF2": 2.28, "RPBE": 3.33, "ωB97M-V": 2.47}, "agreement": "The slab's 4 methods with dispersion span 0.19 eV, or 8% of r²SCAN+rVV10's value.", "zero_point_term_to_add_eV": {"r²SCAN+rVV10": -0.05}}, {"quantity": "adsorption energy", "definition": "The energy of the path's start less that of the reactants apart. It's negative where the gas binds, before it reacts. Only places near the reacting sites were searched.", "eV": {"r²SCAN+rVV10": -0.88, "HSE06-D3(BJ)": -0.91, "rev-vdW-DF2": -0.74, "RPBE": 0.59, "ωB97M-V": -0.95}, "agreement": "The slab's 4 methods with dispersion agree on the sign, and span 0.21 eV, or 24% of r²SCAN+rVV10's value. RPBE, without dispersion, has the opposite sign to r²SCAN+rVV10."}, {"quantity": "reaction energy", "definition": "The energy of the products apart less that of the reactants apart. It's negative where the step releases energy. The surface after was relaxed from this path's end, and may not be in its lowest form.", "eV": {"r²SCAN+rVV10": 0.54, "HSE06-D3(BJ)": 0.56, "rev-vdW-DF2": 0.42, "RPBE": 0.47, "ωB97M-V": 0.53}, "agreement": "The slab's 4 methods with dispersion agree on the sign, and span 0.14 eV, or 26% of r²SCAN+rVV10's value. RPBE, without dispersion, has the same sign as r²SCAN+rVV10."}, {"quantity": "reaction energy to the lowest product found", "definition": "The same equation's energy, to the lowest product of a separate search over sites and conformers, which a learned potential proposed and DFT relaxed. No path to that product was calculated. This case's series take this value. Its route or site, before it relaxed: across the silyl group's Si–O bond. In it O98 is bonded to Si74 and Mg125; Mg125 is bonded to O98, O104, C130, C126, C129, C127 and C128.", "eV": {"r²SCAN+rVV10": 0.47, "HSE06-D3(BJ)": 0.46, "rev-vdW-DF2": 0.34, "RPBE": 0.32, "ωB97M-V": 0.45}, "agreement": "The slab's 4 methods with dispersion agree on the sign, and span 0.13 eV, or 28% of r²SCAN+rVV10's value. RPBE, without dispersion, has the same sign as r²SCAN+rVV10."}, {"quantity": "reaction energy before anything leaves", "definition": "The energy of the path's end less that of the reactants apart.", "eV": {"r²SCAN+rVV10": -0.24, "HSE06-D3(BJ)": -0.34, "rev-vdW-DF2": -0.28, "RPBE": 0.74, "ωB97M-V": -0.27}, "agreement": "The slab's 4 methods with dispersion agree on the sign, and span 0.10 eV, or 42% of r²SCAN+rVV10's value. RPBE, without dispersion, has the opposite sign to r²SCAN+rVV10."}, {"quantity": "desorption energy of what leaves", "definition": "The energy of the products apart less that of the path's end. It includes the surface's relaxation afterwards, and no barrier to it was searched for.", "eV": {"r²SCAN+rVV10": 0.77, "HSE06-D3(BJ)": 0.89, "rev-vdW-DF2": 0.7, "RPBE": -0.27, "ωB97M-V": 0.8}, "agreement": "The slab's 4 methods with dispersion agree on the sign, and span 0.19 eV, or 25% of r²SCAN+rVV10's value. RPBE, without dispersion, has the opposite sign to r²SCAN+rVV10."}], "notes": ["No rate is given, since the barrier or the vibrations that were calculated don't support one."], "states": {"about": "All of these are r²SCAN+rVV10's, unless a key names another method. An atom's number is its place in the cell, and a bonded neighbour is any atom within about 1.3 times the sum of the covalent radii, which at a saddle can be a mere contact. Energies count from the surface before the step, with any arriving gas far away. An imaginary wavenumber is from DFT's curvature along a direction that the optimiser's model gave, so its size is a lower limit. Stiff vibrations are the harmonic ones above 1300 cm⁻¹, of the atoms around the reacting bonds alone. A slab's gap and edges are those of the whole thin slab at its k-points, surface states and underside included, so they aren't the material's own. Where a molecule has no bound empty level, its LUMO is a state of its box. The dipole is the whole cell's, and is positive where its positive end is on top.", "in_order": [{"state": "the surface before the step", "is": "a minimum", "lengths_Å": {"Si112–O98": 1.67}, "bonded_neighbours_Å": {"O98": "Si74 1.60, Si112 1.67", "Si112": "O98 1.67, C121 1.86, C117 1.86, C113 1.86"}, "bader_charges_e": {"O98": -1.69, "Si112": 3.05}, "gap_eV": {"r²SCAN+rVV10": 5.97, "HSE06-D3(BJ)": 6.82}, "band_edges_from_the_vacuum_eV": {"r²SCAN+rVV10": {"highest_filled": -7.32, "lowest_empty": -1.35}, "HSE06-D3(BJ)": {"highest_filled": -7.99, "lowest_empty": -1.17}}, "dipole_e_Å": 0.13}, {"state": "the arriving gas", "is": "a molecule of MgC₁₀H₁₀", "lengths_Å": {"Mg125–C136": 2.32}, "stiff_vibrations_per_cm": [1389, 1481, 3214], "bonded_neighbours_Å": {"Mg125": "10 C at 2.32 to 2.32", "C136": "H141 1.08, C140 1.42, C137 1.42, Mg125 2.32"}, "bader_charges_e": {"Mg125": 1.71, "C136": -0.2}, "homo_lumo_gap_eV": {"r²SCAN+rVV10": 5.27, "HSE06-D3(BJ)": 5.42}}, {"state": "the path's start", "is": "a minimum", "energy_eV": -0.88, "lengths_Å": {"Mg125–O98": 5.24, "Si112–C136": 6.55, "Si112–O98": 1.67, "Mg125–C136": 2.37}, "stiff_vibrations_per_cm": [1386, 1481, 3206], "bonded_neighbours_Å": {"O98": "Si74 1.60, Si112 1.67", "Si112": "O98 1.67, C117 1.86, C121 1.86, C113 1.86", "Mg125": "O104 2.21, 10 C at 2.37 to 2.44", "C136": "H141 1.08, C140 1.41, C137 1.42, Mg125 2.37"}, "bader_charges_e": {"O98": -1.69, "Si112": 3.05, "Mg125": 1.74, "C136": -0.2, "sum over the atoms from the gas": 0.07}, "gap_eV": {"r²SCAN+rVV10": 3.57, "HSE06-D3(BJ)": 4.21}, "dipole_e_Å": -0.17, "other_bonds_since_the_reactants": "O104–Mg125 formed"}, {"state": "the saddle", "is": "a saddle", "energy_eV": 1.5, "lengths_Å": {"Mg125–O98": 2.08, "Si112–C136": 2.21, "Si112–O98": 2.13, "Mg125–C136": 3.28}, "angles_deg": {"Si112–O98–Mg125": 101, "C136–Mg125–O98": 57, "O98–Si112–C136": 79, "Mg125–C136–Si112": 69}, "imaginary_wavenumber_per_cm": 165, "stiff_vibrations_per_cm": [1354, 1412, 3147], "bonded_neighbours_Å": {"O98": "Si74 1.62, Si112 2.13, Mg125 2.08", "Si112": "C113 1.89, C121 1.89, C117 1.90, C136 2.21, O98 2.13", "Mg125": "O98 2.08, O104 2.10, C126 2.33, C127 2.36, C130 2.43, C137 2.44, C128 2.48, C129 2.53", "C136": "H141 1.09, C140 1.44, C137 1.45, Si112 2.21"}, "bader_charges_e": {"O98": -1.67, "Si112": 2.83, "Mg125": 1.74, "C136": -0.36}, "gap_eV": {"r²SCAN+rVV10": 3.75, "HSE06-D3(BJ)": 4.44}, "dipole_e_Å": -0.13, "other_bonds_since_the_reactants": "O104–Mg125 formed, and Mg125–C138, Mg125–C139 and Mg125–C140 parted"}, {"state": "the path's end", "is": "a minimum", "energy_eV": -0.24, "lengths_Å": {"Mg125–O98": 1.87, "Si112–C136": 1.95, "Si112–O98": 4.79, "Mg125–C136": 5.04}, "stiff_vibrations_per_cm": [1367, 1384, 3086], "bonded_neighbours_Å": {"O98": "Si74 1.58, Mg125 1.87", "Si112": "C117 1.87, C121 1.87, C113 1.87, C136 1.95", "Mg125": "O98 1.87, O104 2.09, C130 2.33, C126 2.34, C129 2.36, C127 2.37, C128 2.38", "C136": "H141 1.09, C140 1.47, C137 1.47, Si112 1.95"}, "bader_charges_e": {"O98": -1.67, "Si112": 2.91, "Mg125": 1.75, "C136": -0.6}, "gap_eV": {"r²SCAN+rVV10": 4.29, "HSE06-D3(BJ)": 5.01}, "dipole_e_Å": 0.07, "other_bonds_since_the_reactants": "O104–Mg125 formed, and Mg125–C137, Mg125–C138, Mg125–C139 and Mg125–C140 parted"}, {"state": "the surface after the step", "is": "a minimum", "lengths_Å": {"Mg125–O98": 1.86}, "bonded_neighbours_Å": {"O98": "Si74 1.57, Mg125 1.86", "Mg125": "O98 1.86, O104 2.10, C130 2.32, C126 2.33, C129 2.35, C127 2.37, C128 2.37"}, "bader_charges_e": {"O98": -1.68, "Mg125": 1.75}, "gap_eV": {"r²SCAN+rVV10": 4.3, "HSE06-D3(BJ)": 4.95}, "band_edges_from_the_vacuum_eV": {"r²SCAN+rVV10": {"highest_filled": -5.97, "lowest_empty": -1.67}, "HSE06-D3(BJ)": {"highest_filled": -6.43, "lowest_empty": -1.48}}, "dipole_e_Å": -0.07, "other_bonds_since_the_reactants": "O104–Mg125 formed"}, {"state": "the leaving gas", "is": "a molecule of SiC₈H₁₄", "lengths_Å": {"Si112–C136": 1.92}, "stiff_vibrations_per_cm": [1377, 1378, 3050], "bonded_neighbours_Å": {"Si112": "C113 1.86, C117 1.87, C121 1.87, C136 1.92", "C136": "H141 1.09, C137 1.48, C140 1.48, Si112 1.92"}, "bader_charges_e": {"Si112": 2.92, "C136": -0.63}, "homo_lumo_gap_eV": {"r²SCAN+rVV10": 4.29, "HSE06-D3(BJ)": 5.07}}]}, "structures": {"about": "Positions in Å of the reacting groups and the atoms that hold them, with the vacuum along +z. The slab is periodic in its plane, so two bonded atoms may be printed a cell apart. The minima and saddles are r²SCAN+rVV10's.", "the path's start": "Si74 1.14 10.57 12.41; O98 1.17 11.16 13.90; O104 5.00 11.60 14.24; Si112 0.81 10.58 15.43; C113 2.41 9.96 16.16; H114 3.15 10.77 16.23; H115 2.26 9.55 17.16; H116 2.84 9.17 15.54; C117 0.06 11.99 16.38; H118 -0.15 11.69 17.41; H119 -0.89 12.29 15.92; H120 0.72 12.86 16.41; C121 -0.41 9.17 15.29; H122 -1.36 9.50 14.88; H123 -0.60 8.75 16.28; H124 -0.02 8.37 14.66; Mg125 5.69 12.78 15.98; C126 3.60 13.47 17.03; C127 3.43 13.58 15.63; C128 4.33 14.58 15.16; C129 5.03 15.09 16.28; C130 4.58 14.40 17.43; H131 3.07 12.79 17.68; H132 2.82 12.94 15.01; H133 4.43 14.93 14.14; H134 5.77 15.87 16.25; H135 4.94 14.56 18.44; C136 6.93 11.53 17.57; C137 7.10 10.86 16.33; C138 7.81 11.74 15.47; C139 8.07 12.94 16.17; C140 7.53 12.80 17.48; H141 6.44 11.12 18.45; H142 6.80 9.85 16.10; H143 8.09 11.54 14.45; H144 8.60 13.79 15.78; H145 7.57 13.55 18.26", "the saddle": "Si74 1.21 10.65 12.65; O98 1.45 11.08 14.19; O104 4.72 11.37 13.98; Si112 0.17 10.37 15.74; C113 0.45 10.70 17.58; H114 0.34 11.76 17.83; H115 -0.36 10.16 18.09; H116 1.38 10.32 17.99; C117 -0.80 11.96 15.35; H118 -1.62 12.03 16.08; H119 -1.24 11.96 14.36; H120 -0.18 12.85 15.46; C121 -1.18 9.10 15.38; H122 -1.21 8.88 14.31; H123 -2.14 9.54 15.66; H124 -1.03 8.16 15.92; Mg125 3.11 11.66 15.29; C126 3.19 12.57 17.43; C127 2.55 13.53 16.61; C128 3.54 14.06 15.73; C129 4.76 13.43 16.02; C130 4.55 12.51 17.06; H131 2.73 12.02 18.24; H132 1.53 13.87 16.73; H133 3.42 14.88 15.03; H134 5.70 13.62 15.52; H135 5.30 11.87 17.51; C136 1.65 8.74 15.65; C137 3.02 9.24 15.63; C138 3.65 8.88 16.81; C139 2.73 8.11 17.58; C140 1.56 7.98 16.87; H141 1.23 8.33 14.73; H142 3.49 9.56 14.72; H143 4.65 9.15 17.12; H144 2.92 7.72 18.57; H145 0.68 7.44 17.20", "the path's end": "Si74 1.25 10.64 12.48; O98 1.59 11.25 13.89; O104 4.72 11.38 14.07; Si112 0.18 7.81 16.91; C113 0.67 8.73 18.45; H114 -0.05 9.52 18.68; H115 0.72 8.06 19.31; H116 1.66 9.19 18.34; C117 -0.64 8.92 15.65; H118 -1.63 9.23 16.00; H119 -0.80 8.40 14.69; H120 -0.05 9.81 15.44; C121 -0.95 6.38 17.35; H122 -1.20 5.80 16.47; H123 -1.88 6.77 17.78; H124 -0.49 5.72 18.09; Mg125 2.93 11.86 15.05; C126 2.33 12.10 17.29; C127 1.92 13.29 16.65; C128 3.09 13.96 16.18; C129 4.21 13.18 16.54; C130 3.74 12.03 17.23; H131 1.67 11.39 17.76; H132 0.90 13.65 16.58; H133 3.13 14.92 15.69; H134 5.24 13.41 16.33; H135 4.36 11.25 17.66; C136 1.77 7.07 16.08; C137 2.61 8.22 15.71; C138 3.70 8.25 16.54; C139 3.66 7.09 17.40; C140 2.55 6.37 17.11; H141 1.35 6.47 15.26; H142 2.33 8.95 14.96; H143 4.46 9.02 16.58; H144 4.40 6.86 18.16; H145 2.24 5.44 17.58"}, "run_times": ["search for the lowest product with the learned potential PET-MAD and D3(BJ), 2 runs (134 to 145 atoms): 604 to 979 s each on 16 vCPUs (AMD EPYC).", "first guesses at the step's saddles with the learned potential PET-MAD and D3(BJ), 2 runs (134 to 145 atoms): 273 to 475 s each on 16 vCPUs (Intel Xeon).", "relaxations with a learned potential, and not DFT, 3 runs (122 to 145 atoms): 34 to 69 s each on one shared H100.", "checks of the proposed structures with the learned potential PET-MAD and D3(BJ), 3 runs (134 to 145 atoms): 56 to 607 s each on 8 vCPUs (AMD EPYC, Intel Xeon).", "r²SCAN+rVV10 relaxation in our DFT code, with the learned potential PET-MAD choosing the steps, 16 runs (112 to 145 atoms): 32 to 220 s each on 16 vCPUs (AMD EPYC, Intel Xeon).", "r²SCAN+rVV10 single point in our DFT code, with a search for lower electronic states, 19 runs (112 to 145 atoms): 43 to 566 s each on 16 vCPUs (AMD EPYC, AMD EPYC 9755, AMD EPYC 9R45, Intel Xeon, Intel Xeon 6975P-C).", "r²SCAN+rVV10 relaxation of a molecule in our DFT code, with the learned potential PET-MAD choosing the steps, 3 runs (21 to 23 atoms): 25 to 183 s each on 8 vCPUs (AMD EPYC, Intel Xeon).", "r²SCAN+rVV10 single point of a molecule in our DFT code, with a search for lower electronic states, 3 runs (21 to 23 atoms): 49 to 288 s each on 8 vCPUs (AMD EPYC, Intel Xeon).", "search for the step's paths with the learned potential PET-MAD and D3(BJ) (145 atoms): 5,885 s on 16 vCPUs (AMD EPYC).", "searches for saddles and their ends with a learned potential, and not DFT, 3 runs (145 atoms): 49 to 486 s each on one shared H100.", "turning groups about their bonds, with no energies: 2 s on 4 vCPUs (Intel Xeon).", "r²SCAN+rVV10 search for saddles and their ends in our DFT code, with the learned potential PET-MAD choosing the steps (145 atoms): 5,335 s on 16 vCPUs (Intel Xeon).", "rev-vdW-DF2 single point in our DFT code, with a search for lower electronic states, 2 runs (122 to 124 atoms): 71 to 99 s each on 16 vCPUs (AMD EPYC, Intel Xeon Platinum 8488C).", "RPBE single point in our DFT code, with a search for lower electronic states, 2 runs (122 to 124 atoms): 34 to 66 s each on 16 vCPUs (AMD EPYC, Intel Xeon).", "HSE06-D3(BJ) single point in our DFT code, with a search for lower electronic states (122 atoms): 330 s on 16 vCPUs (Intel Xeon).", "ωB97M-V single point in our DFT code, with a search for lower electronic states (122 atoms): 1,021 s on 16 vCPUs (Intel Xeon).", "rev-vdW-DF2 single point of a molecule in our DFT code, with a search for lower electronic states, 2 runs (21 to 23 atoms): 24 to 54 s each on 8 vCPUs (AMD EPYC, AMD EPYC 9755).", "RPBE single point of a molecule in our DFT code, with a search for lower electronic states, 2 runs (21 to 23 atoms): 14 to 25 s each on 8 vCPUs (AMD EPYC, AMD EPYC 9755).", "HSE06-D3(BJ) single point of a molecule in our DFT code, with a search for lower electronic states (21 atoms): 9 s on one H200.", "ωB97M-V single point of a molecule in our DFT code, with a search for lower electronic states (21 atoms): 16 s on one H200.", "HSE06-D3(BJ) single point of a molecule in our DFT code, with a search for lower electronic states (23 atoms): 29 s on 16 vCPUs (AMD EPYC).", "ωB97M-V single point of a molecule in our DFT code, with a search for lower electronic states (23 atoms): 169 s on 16 vCPUs (Intel Xeon).", "HSE06-D3(BJ) single point in our DFT code, with a search for lower electronic states (124 atoms): 19 s on one H200.", "ωB97M-V single point in our DFT code, with a search for lower electronic states (124 atoms): 26 s on one H200.", "rev-vdW-DF2 single points on 4 structures in our DFT code, with a search for lower electronic states (145 atoms): 254 s on 16 vCPUs (Intel Xeon).", "RPBE single points on 4 structures in our DFT code, with a search for lower electronic states (145 atoms): 313 s on 16 vCPUs (Intel Xeon).", "HSE06-D3(BJ) single points on 4 structures in our DFT code, with a search for lower electronic states (145 atoms): 891 s on 16 vCPUs (AMD EPYC).", "ωB97M-V single points on 4 structures in our DFT code, with a search for lower electronic states (145 atoms): 5,545 s on 16 vCPUs (Intel Xeon).", "r²SCAN+rVV10 force constants by finite differences in our DFT code, 5 runs (122 to 145 atoms): 276 to 2,622 s each on 16 vCPUs (AMD EPYC, Intel Xeon, Intel Xeon 6975P-C).", "r²SCAN+rVV10 force constants by finite differences in our DFT code, 2 runs (21 to 23 atoms): 368 to 493 s each on 8 vCPUs (AMD EPYC 9755)."]}